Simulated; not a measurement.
{"formula": "LaAl3AmO7", "space_group": "P2_1", "property": "orbital make-up of the electronic states", "method": {"name": "r²SCAN, with Löwdin's projections of the states", "program": "our DFT code", "known_error": "In our tests on 61 crystals, our DFT code and VASP agreed within 0.05 eV on a centre and 1 point on a share nine times in ten, but another choice of orbitals often changes a share by 10 to 60% of itself, and typically moves a centre by 0.1 eV, or by 0.3 for an early metal's d and 0.7 for a metal's p."}, "notes": ["Our DFT code projects the states on free atoms' orbitals, made orthogonal by Löwdin's method, and our own script averages over energy, so counts and shares are approximate.", "A shell's centre is the mean energy of the middle 80% of its filled states, over all its element's atoms, and its marks are the means around their 10% and 90% points. Its count includes its share of the bonds, so a formally empty shell has one too.", "What a shell has below the lowest energy that is counted, as in the 2s bands of N, O and F, is left out, so its count can be short.", "Energies are from the valence-band top, and states are counted down to −12 eV. A shell may have gaps between its marks, so its centre is a mean and needn't be a level. Weight in a distant band can pull a mark far out, and the centre too.", "In reality the 5f states of Am are much changed by spin–orbit coupling and by correlation, which are left out, so their figures are only a rough guide.", "The shares of the highest filled and the lowest empty state are means over any states that are degenerate with them. Those within 0.3 eV can differ, since a flatter band nearby can outweigh that state.", "The d shells of La and Am are wide enough to take in part of the neighbours' states, so their weight in the filled states can be too high.", "The f shell of La is empty in the free atom, so its count is mixed in from other states, and its weight in the filled states depends much on the projection.", "The remaining notes are on the crystal's structure and ground state.", "Nearly all the compounds of Am from which the hull is built are copies of like elements' compounds, so a missing competing phase is likelier than usual.", "A partly filled 5f shell has several states in r²SCAN, and a calculation can end in one that is up to 0.1 eV per atom above the lowest, with another gap and another ranking of the magnetic orders. In our tests against measurement, r²SCAN bound trivalent americium too weakly, by about 0.8 eV for each Am atom, and tetravalent by 0.4. So it can make americium divalent where it really isn't.", "The ground state's moments on americium are the spins alone, without the orbital moments that spin–orbit coupling brings. In trivalent americium, the usual kind, the orbital moment cancels the spin, so americium may really have no moment.", "r²SCAN puts the filled 5f levels of americium too high and the empty ones too low, so the real gap may be much wider than r²SCAN's, as it was by 1.5 to 2 eV in our tests of three dioxides.", "With spin–orbit coupling a gap in r²SCAN is usually too narrow, so it needn't be nearer the real one than the gap without.", "r²SCAN can choose the wrong magnetic order, or give one to a crystal that really has none."], "caution": "Some of these results are doubtful; see the notes after them.", "values": {"filled_shells": {"La 5d": {"electrons_per_atom": 1.1, "centre_eV": -6.6, "lower_mark_eV": -8.4, "upper_mark_eV": -5.1}, "La 4f": {"electrons_per_atom": 0.2, "centre_eV": -5.58, "lower_mark_eV": -7.7, "upper_mark_eV": -1.8}, "Al 3p": {"electrons_per_atom": 0.7, "centre_eV": -7.38, "lower_mark_eV": -8.6, "upper_mark_eV": -5.9}, "Am 6d": {"electrons_per_atom": 0.9, "centre_eV": -6.3, "lower_mark_eV": -8.4, "upper_mark_eV": -3.7}, "Am 5f": {"electrons_per_atom": 6.9, "centre_eV": -0.19, "lower_mark_eV": -0.3, "upper_mark_eV": -0.1}, "O 2p": {"electrons_per_atom": 5.1, "centre_eV": -6.37, "lower_mark_eV": -8.5, "upper_mark_eV": -5.0}}, "shares_within_0.3_eV_of_the_valence_band_top_percent": {"Am 5f": 96, "O 2p": 1, "Am 6d": 1, "the rest": 1}, "shares_within_0.3_eV_of_the_conduction_band_bottom_percent": {"Am 5f": 12, "Am 6d": 8, "O 2p": 7, "La 5d": 6, "Al 3p": 2, "La 4f": 2, "the rest": 64}, "shares_of_the_highest_filled_state_percent": {"Am 5f": 94, "O 2p": 4, "Am 6d": 1, "the rest": 1}, "shares_of_the_lowest_empty_state_percent": {"Am 5f": 29, "Am 6d": 5, "La 5d": 5, "O 2p": 4, "La 4f": 1, "the rest": 56}, "other_spins_edge_below_the_valence_band_top_eV": 4.67, "other_spins_edge_above_the_conduction_band_bottom_eV": 0.2, "top_and_bottom_have_opposite_spins": false}, "structure": {"cell": {"a": 5.245, "b": 7.887, "c": 7.895, "beta": 90.01}, "sites": [["La", "2a", 0.0075, 0, 0.0936], ["Al", "2a", 0.4619, 0.8037, 0.8952], ["Al", "2a", 0.4652, 0.5167, 0.6084], ["Al", "2a", 0.499, 0.1603, 0.754], ["Am", "2a", 0.0112, 0.3237, 0.4149], ["O", "2a", 0.2045, 0.0168, 0.3782], ["O", "2a", 0.2072, 0.3011, 0.0963], ["O", "2a", 0.3011, 0.7421, 0.0842], ["O", "2a", 0.3107, 0.3281, 0.6763], ["O", "2a", 0.3145, 0.9995, 0.8499], ["O", "2a", 0.3278, 0.5682, 0.412], ["O", "2a", 0.3306, 0.6621, 0.7503]], "relaxed_in": "r²SCAN", "starting_structure": "a guess, made by putting other elements into another crystal's structure, with its cell estimated from like compounds, by learned potentials and a fit to DFT's volumes"}, "ground_state": {"method": "r²SCAN", "program": "our DFT code", "energy_above_hull_meV_per_atom": 7, "magnetic_order": "ferromagnetic", "kind_of_order_is_decided_in_this_method": false}, "notes_on_the_results": {"notes": ["The rest of the states lies in shells that aren't named, such as most elements' outer s, or in no orbital, as between the atoms. At the conduction-band bottom it is so large that the named shells are a poor description. Most metals' empty p shells aren't projected on, so their neighbours' counts and shares take in part of that weight.", "The remaining notes are on the crystal's structure and ground state.", "The magnetic order is undecided, since the lowest states are too close to rank with confidence.", "The gap depends on the order: in r²SCAN and on the same k-points, another state, with opposed spins and no net moment, has a gap that is 0.07 eV wider."]}, "run_times": {"this_property": ["Our DFT code, r²SCAN single point with density of states (24 atoms, 96 k-points, 539-point k-mesh for the density of states, spin-polarised): 10 min on 16 vCPUs (Intel Xeon)."]}}